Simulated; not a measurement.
{"material": "amorphous SiO₂/largely crystalline HfO₂ with an oxide layer of 75% Nb and 25% Dy", "family": "dipole layers between amorphous silica and largely crystalline hafnia", "design": {"dopant": "Dy", "codopant": "Nb", "share": 75}, "added_cations_1e14_per_cm2": {"Dy": 1.81, "Nb": 5.44}, "method": "Learned potentials made this structure. NEP89 quenched the two films, and PET-MAD relaxed them, and then, with every mass set to 25 u, melted the middle of the stack at 5000 K, held it at 3200 K for 4.5 ps, cooled it to 1400 K in 9 ps and then to 100 K, and relaxed it. r²SCAN in our DFT code at 500 eV (PAW, Γ point, dipole correction) then relaxed it for up to 12 steps, towards 0.12 eV/Å. Atoms tagged 0 stayed where the potentials put them, and those tagged 2 moved as one body. The undoped stacks' and crystalline oxides' values were calculated beforehand in our DFT code, with the same PAW files. A threshold shift is the vacuum step of a blank, which is the same stack with a layer of HfO₂, less this stack's. The learned potential is poor for open 4f shells, so it melted Y in place of Dy, and only the DFT relaxation tells the two apart. There Dy is trivalent, with its 4f electrons held in the core, so their levels are left out of the gap.", "check_against_measurements": "This method missed its check: for six elements, differences between mean shifts were 0.32 V off, where 0.25 was allowed and predicting no change gives 0.44. That supports a large change's direction, and not its size. The other quantities are unchecked. Measured with Dy alone, in other stacks: about −0.25 V from a 1 nm cap, of which an unknown share reached the interface (Van Elshocht et al., Journal of Vacuum Science and Technology B 27, 209, 2009). No measured shift was compared for Nb.", "limits": "There is no silicon channel, gate metal or fixed charge, and the layer was put at the interface by hand. The potentials have no explicit long-range electrostatics. PET-MAD's energies favour large dipoles more than r²SCAN's do, so it probably exaggerates differences between layers. The slab's free faces can set its gap. The melt's height is fixed by an assumed volume for each oxide, which the added thickness mostly repeats.", "note": "This is one small glass. Its step scatters from glass to glass by 0.6 to 1.2 V, depending on the layer, so only the mean of many is a prediction. A state's shares are as our DFT code divides it among the atoms, and another division would give other shares.", "caution": "Some of these results are doubtful; see the notes after them.", "zero_of_the_shifts": "The blank only adds HfO₂ to HfO₂, which should shift nothing, yet its vacuum step lies 0.26 ± 0.05 V from that of the stack with no layer, for an unknown cause. So the zero of these shifts is unsure by about that much, and those from the blank were mostly more negative than the measured ones. This layer's mean shift is negative from the blank and positive from the stack with no layer, so the calculation doesn't show which way it moves a threshold.", "threshold_shift_of_all_cells_V": {"mean": -0.151, "standard_error": 0.07, "cells": 128, "mean_from_the_stack_with_no_layer": 0.113}, "r2SCAN": {"vacuum_step_hafnia_less_silica_eV": -1.026, "slab_gap_eV": 3.064, "highest_filled_state_shares": {"Si": 0.0, "O": 0.95, "Hf": 0.05, "Dy": 0.0, "Nb": 0.0}, "lowest_empty_state_shares": {"Si": 0.0, "O": 0.34, "Hf": 0.07, "Dy": 0.01, "Nb": 0.59}, "threshold_shift_V": -0.949, "largest_force_left_eV_per_angstrom": 0.084, "dopants": {"Dy": {"effective_coordination_number": 5.82, "oxygen_bond_angstrom": 2.286, "share_of_its_oxygens_on_Si": 0.25, "share_of_its_oxygens_on_Hf": 0.67}, "Nb": {"effective_coordination_number": 4.96, "oxygen_bond_angstrom": 1.944, "share_of_its_oxygens_on_Si": 0.3, "share_of_its_oxygens_on_Hf": 0.63}}, "Si_O_Si_bridges": 43, "oxygens_on_one_Si": 10, "O_O_bonds": 0}, "structure_from_the_learned_potentials": {"cell_angstrom": [10.5, 10.5, 30.0], "elements": "Si Si O O O Si O Si Si O O Si O O Si O O O O O O Si O O Si Si Si Si O O O Si O O O O Si O Si O O O O O Si O O O Si O O Si O Si O O Si O O O Si O Si O O O O O Si O Si O O O O Hf O Hf O Hf O O Hf O Hf Hf O O Hf O O O Hf O Hf O Hf O O O Hf O Hf O Hf Hf O Hf O O O O O O O O O O O O Hf O O O O Hf Hf O O Hf O O O Hf Hf Hf O Hf O O Hf O O O O O O O Dy Nb O O Nb O O Nb Nb Dy O O O O O O O O Nb O Nb O", "tags": "01101100010001111011011010111101100111011111110010010011101000001100010021211111222212222112121221111122111221211121212122121212122221222111221111111111111111111111111111", "positions_angstrom": [[5.265, 9.789, 6.345], [7.624, 5.751, 9.383], [1.454, 5.426, 10.525], [4.364, 3.748, 6.75], [8.816, 5.43, 10.474], [2.913, 5.041, 13.983], [2.082, 4.79, 7.4], [4.171, 7.804, 8.358], [0.012, 1.104, 7.072], [2.963, 9.213, 12.052], [4.382, 6.175, 8.078], [0.307, 8.926, 6.08], [2.952, 1.602, 7.555], [10.394, 2.648, 13.938], [8.582, 9.694, 14.691], [8.032, 3.46, 12.844], [6.881, 6.022, 12.591], [5.263, 8.869, 7.722], [10.36, 3.813, 11.663], [3.253, 0.652, 17.214], [6.665, 4.502, 8.87], [3.979, 8.109, 11.402], [1.796, 2.923, 9.285], [0.81, 10.486, 6.184], [0.535, 1.156, 13.98], [8.231, 9.89, 6.317], [9.714, 8.332, 11.364], [6.835, 7.399, 11.683], [3.509, 6.587, 11.536], [1.469, 0.89, 12.674], [0.596, 0.721, 8.57], [6.702, 4.358, 12.625], [9.557, 5.226, 13.834], [3.448, 6.298, 5.709], [4.139, 8.991, 5.419], [8.108, 8.414, 11.808], [1.772, 10.268, 11.546], [6.05, 3.68, 11.278], [2.056, 1.378, 8.888], [0.306, 9.549, 11.429], [9.561, 8.118, 9.806], [9.691, 4.114, 16.417], [6.659, 6.831, 10.164], [7.176, 10.397, 14.091], [10.389, 4.868, 10.444], [3.75, 2.533, 19.54], [1.498, 8.148, 5.289], [10.365, 4.466, 8.877], [9.604, 3.798, 13.103], [6.758, 9.815, 5.658], [2.825, 8.132, 7.5], [5.48, 3.714, 9.73], [8.307, 6.558, 8.169], [2.994, 7.885, 5.892], [4.018, 8.36, 9.83], [2.44, 0.49, 10.218], [2.959, 5.137, 11.073], [8.932, 0.849, 6.709], [1.56, 0.972, 15.23], [9.318, 9.075, 5.391], [3.603, 5.219, 6.97], [0.397, 2.699, 6.961], [4.455, 2.186, 7.356], [5.073, 0.924, 6.519], [3.994, 4.396, 10.02], [10.348, 7.07, 12.131], [5.297, 2.321, 8.755], [10.45, 8.149, 7.499], [1.056, 3.74, 8.07], [5.469, 8.232, 12.068], [9.045, 8.014, 8.328], [8.076, 9.159, 7.75], [2.097, 5.634, 24.651], [3.112, 3.884, 15.136], [9.092, 5.634, 24.648], [6.797, 8.766, 17.398], [5.833, 4.272, 14.012], [3.795, 4.518, 20.233], [7.558, 6.032, 15.695], [7.359, 0.233, 20.594], [9.086, 2.824, 24.707], [2.091, 0.383, 24.657], [0.344, 1.675, 24.285], [0.347, 0.422, 22.702], [7.414, 3.35, 20.14], [9.099, 9.512, 23.188], [9.097, 0.385, 24.659], [0.343, 3.148, 22.899], [3.844, 6.923, 24.283], [8.568, 1.806, 20.446], [8.274, 9.557, 16.249], [5.594, 8.073, 24.71], [4.149, 8.468, 20.331], [5.59, 0.383, 24.644], [5.255, 1.243, 18.388], [7.352, 0.416, 22.701], [2.095, 4.261, 23.18], [9.022, 9.577, 21.076], [1.348, 0.811, 19.583], [7.986, 7.404, 18.181], [1.145, 0.576, 17.473], [9.774, 1.457, 17.388], [9.09, 4.259, 23.182], [7.33, 5.67, 22.701], [0.234, 5.566, 20.543], [3.063, 1.044, 20.638], [0.043, 9.432, 18.436], [5.587, 4.263, 23.184], [2.097, 2.825, 24.708], [5.281, 7.638, 16.066], [2.094, 8.076, 24.709], [8.988, 8.197, 14.206], [2.318, 9.469, 21.121], [5.686, 4.205, 20.954], [7.349, 8.394, 22.898], [0.37, 7.557, 20.153], [5.59, 5.631, 24.662], [8.272, 4.367, 18.463], [3.832, 0.414, 22.696], [6.953, 2.45, 18.236], [5.595, 9.505, 23.18], [5.587, 2.824, 24.708], [1.913, 4.479, 20.996], [3.846, 8.39, 22.891], [2.591, 7.943, 18.844], [3.839, 1.674, 24.277], [8.856, 5.92, 17.277], [3.842, 3.138, 22.883], [4.062, 10.403, 19.498], [7.344, 6.923, 24.285], [0.347, 8.394, 22.888], [0.349, 5.671, 22.696], [7.337, 3.144, 22.889], [0.355, 9.557, 20.424], [0.347, 6.927, 24.279], [2.096, 9.511, 23.182], [3.849, 5.667, 22.7], [4.122, 6.608, 17.89], [5.961, 1.654, 20.355], [5.737, 9.34, 21.139], [7.34, 1.677, 24.279], [9.1, 8.073, 24.711], [3.102, 4.924, 18.399], [2.518, 6.822, 16.642], [6.838, 10.291, 18.7], [4.373, 1.24, 14.371], [1.787, 2.641, 17.084], [3.971, 6.27, 14.275], [1.42, 4.74, 16.663], [5.775, 5.795, 15.288], [7.525, 2.31, 15.569], [4.323, 6.462, 20.036], [1.0, 7.797, 17.879], [1.443, 5.512, 14.432], [9.118, 4.524, 20.979], [6.088, 1.084, 15.119], [8.542, 2.769, 17.102], [3.107, 8.366, 15.18], [1.574, 9.194, 16.625], [4.99, 2.38, 16.59], [1.372, 8.106, 14.069], [5.704, 10.445, 16.49], [2.962, 4.358, 12.512], [9.794, 0.152, 14.212], [10.398, 6.928, 16.285], [0.301, 5.779, 18.435], [10.441, 6.949, 14.09], [5.242, 5.147, 16.87], [3.251, 2.073, 15.91], [5.178, 8.23, 18.566]]}, "structure_after_r2SCAN": {"cell_angstrom": [10.5, 10.5, 30.0], "elements": "Si Si O O O Si O Si Si O O Si O O Si O O O O O O Si O O Si Si Si Si O O O Si O O O O Si O Si O O O O O Si O O O Si O O Si O Si O O Si O O O Si O Si O O O O O Si O Si O O O O Hf O Hf O Hf O O Hf O Hf Hf O O Hf O O O Hf O Hf O Hf O O O Hf O Hf O Hf Hf O Hf O O O O O O O O O O O O Hf O O O O Hf Hf O O Hf O O O Hf Hf Hf O Hf O O Hf O O O O O O O Dy Nb O O Nb O O Nb Nb Dy O O O O O O O O Nb O Nb O", "tags": "01101100010001111011011010111101100111011111110010010011101000001100010021211111222212222112121221111122111221211121212122121212122221222111221111111111111111111111111111", "positions_angstrom": [[5.265, 9.789, 6.345], [7.659, 5.723, 9.39], [1.479, 5.334, 10.578], [4.364, 3.748, 6.75], [8.842, 5.366, 10.488], [3.027, 4.796, 14.045], [2.082, 4.79, 7.4], [4.171, 7.804, 8.358], [0.012, 1.104, 7.072], [3.023, 9.147, 12.022], [4.382, 6.175, 8.078], [0.307, 8.926, 6.08], [2.952, 1.602, 7.555], [10.441, 2.425, 13.92], [8.73, 9.44, 14.781], [8.102, 3.314, 12.828], [6.946, 5.891, 12.628], [5.263, 8.869, 7.722], [10.388, 3.652, 11.616], [3.407, 0.346, 17.256], [6.665, 4.502, 8.87], [4.032, 8.022, 11.426], [1.796, 2.919, 9.282], [0.81, 10.486, 6.184], [0.628, 0.955, 14.032], [8.231, 9.89, 6.317], [9.769, 8.221, 11.392], [6.893, 7.289, 11.744], [3.518, 6.518, 11.591], [1.545, 0.75, 12.71], [0.596, 0.721, 8.57], [6.781, 4.224, 12.619], [9.704, 5.017, 13.824], [3.448, 6.298, 5.709], [4.139, 8.991, 5.419], [8.177, 8.283, 11.9], [1.824, 10.182, 11.533], [6.113, 3.603, 11.258], [2.056, 1.378, 8.888], [0.369, 9.437, 11.429], [9.535, 8.08, 9.825], [9.855, 3.81, 16.47], [6.704, 6.773, 10.212], [7.304, 10.081, 14.186], [10.41, 4.786, 10.466], [3.95, 2.185, 19.615], [1.498, 8.148, 5.289], [10.365, 4.466, 8.877], [9.684, 3.592, 13.084], [6.758, 9.815, 5.658], [2.825, 8.132, 7.5], [5.507, 3.692, 9.733], [8.307, 6.558, 8.169], [2.994, 7.885, 5.892], [4.077, 8.28, 9.853], [2.442, 0.467, 10.21], [2.991, 5.064, 11.116], [8.932, 0.849, 6.709], [1.653, 0.766, 15.282], [9.318, 9.075, 5.391], [3.603, 5.219, 6.97], [0.397, 2.699, 6.961], [4.455, 2.186, 7.356], [5.073, 0.924, 6.519], [4.031, 4.372, 10.036], [10.423, 6.957, 12.151], [5.297, 2.321, 8.755], [10.45, 8.149, 7.499], [1.056, 3.74, 8.07], [5.514, 8.108, 12.118], [9.045, 8.014, 8.328], [8.076, 9.159, 7.75], [2.294, 5.241, 24.721], [3.239, 3.581, 15.139], [9.289, 5.24, 24.718], [6.962, 8.455, 17.454], [5.926, 4.072, 14.001], [3.985, 4.181, 20.316], [7.72, 5.716, 15.748], [7.555, -0.129, 20.665], [9.282, 2.431, 24.777], [2.288, -0.01, 24.727], [0.54, 1.282, 24.355], [0.544, 0.028, 22.772], [7.618, 2.997, 20.218], [9.296, 9.12, 23.258], [9.294, -0.008, 24.729], [0.539, 2.755, 22.969], [4.041, 6.53, 24.354], [8.763, 1.446, 20.496], [8.451, 9.289, 16.342], [5.791, 7.68, 24.781], [4.349, 8.132, 20.385], [5.787, -0.01, 24.714], [5.445, 0.926, 18.46], [7.549, 0.023, 22.771], [2.292, 3.868, 23.25], [9.217, 9.209, 21.149], [1.557, 0.469, 19.662], [8.164, 7.102, 18.239], [1.309, 0.292, 17.558], [9.946, 1.174, 17.476], [9.286, 3.866, 23.252], [7.527, 5.277, 22.771], [0.429, 5.207, 20.603], [3.268, 0.695, 20.717], [0.222, 9.115, 18.526], [5.784, 3.87, 23.254], [2.294, 2.432, 24.778], [5.476, 7.381, 16.064], [2.291, 7.682, 24.779], [9.134, 7.948, 14.293], [2.522, 9.118, 21.189], [5.87, 3.846, 21.022], [7.546, 8.001, 22.969], [0.564, 7.208, 20.231], [5.786, 5.238, 24.732], [8.432, 4.058, 18.519], [4.029, 0.021, 22.766], [7.126, 2.133, 18.31], [5.792, 9.112, 23.25], [5.784, 2.43, 24.778], [2.102, 4.122, 21.067], [4.042, 7.997, 22.961], [2.754, 7.608, 18.919], [4.036, 1.281, 24.347], [9.014, 5.616, 17.331], [4.038, 2.745, 22.953], [4.268, 10.072, 19.561], [7.54, 6.53, 24.355], [0.544, 8.001, 22.959], [0.546, 5.278, 22.766], [7.534, 2.75, 22.959], [0.549, 9.21, 20.51], [0.544, 6.534, 24.349], [2.293, 9.118, 23.252], [4.045, 5.274, 22.77], [4.269, 6.263, 17.964], [6.164, 1.299, 20.44], [5.932, 8.972, 21.205], [7.537, 1.284, 24.35], [9.296, 7.68, 24.781], [3.264, 4.595, 18.48], [2.682, 6.526, 16.716], [7.017, 9.949, 18.773], [4.49, 0.892, 14.479], [1.963, 2.356, 17.184], [4.081, 6.014, 14.367], [1.556, 4.45, 16.717], [5.93, 5.545, 15.329], [7.673, 2.005, 15.632], [4.503, 6.123, 20.099], [1.159, 7.488, 17.954], [1.559, 5.254, 14.524], [9.326, 4.155, 21.042], [6.223, 0.788, 15.193], [8.701, 2.47, 17.156], [3.272, 8.095, 15.283], [1.738, 8.904, 16.702], [5.152, 2.086, 16.644], [1.563, 7.822, 14.099], [5.863, 10.151, 16.581], [3.045, 4.23, 12.521], [9.92, -0.09, 14.27], [10.557, 6.64, 16.344], [0.459, 5.452, 18.492], [10.591, 6.724, 14.12], [5.388, 4.86, 16.899], [3.405, 1.792, 15.983], [5.344, 7.884, 18.602]]}, "notes_on_the_results": {"known_limit": "Where our DFT code holds a lanthanide's 4f shell in the core, it uses pslibrary's PAW files with an added f projector. That projector was set by agreement with VASP, so a repeat in VASP isn't wholly independent. "}, "run_times": ["melt and quench of 2 cells with the learned potential PET-MAD, 64 runs (170 atoms): 2,602 to 6,623 s each on 4 vCPUs (AMD EPYC, Intel Xeon).", "r²SCAN relaxation in our DFT code, 128 runs (170 atoms): 112 to 731 s each on 16 vCPUs (AMD EPYC, Intel Xeon).", "HSE06 single point in our DFT code, 4 runs (170 atoms): 587 to 910 s each on 16 vCPUs (AMD EPYC, Intel Xeon)."]}